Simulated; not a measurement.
{"property": "adsorption energy", "adsorbate": "NH2", "adsorbate_name": "amino radical", "adsorbate_formula": "H2N", "surface": "bare Ru(10-10)", "series": ["Adsorption of NHx on bare Ru(10-10), changing the number of H"], "definition": "The energy of the slab with one adsorbate, less those of the relaxed clean slab and the free adsorbate, so that a negative one means binding. It has no zero-point, thermal or spin–orbit term.", "method": "Plane-wave PAW DFT, with a dipole correction and Gaussian smearing of 0.2 eV, extrapolated to none. r²SCAN+rVV10 relaxed the slabs at a cutoff of 570 eV with a Γ-centred 3×3 mesh. rev-vdW-DF2, vdW-DF2 and RPBE each relaxed the lowest structure and its references again, with no search of its own (so a looser form may be lower in it) and with the slab scaled to its own lattice, at 510 eV (570 for vdW-DF2). The free adsorbate is in a box, at Γ with 0.01 eV of smearing. The DFT code's cutoffs are the middle of a smooth edge, and its single points have its search for lower electronic states. The slab's runs have no spin, though r²SCAN+rVV10 would lower the clean one's free energy at this smearing by 0.22 eV by making it magnetic, which is probably an artefact.", "slab": "The slab was cut from the bulk crystal, with 8 atomic layers. The lowest 4 are held at the bulk's places. Its cell has 64 Ru, and one adsorbate on one side, which is 1.09 per nm².", "search": "The learned potential PET-MAD with D3 and another learned potential proposed poses from 208 starts and 24 further moves. DFT took a few steps in 10 trials, and went on to relax 3. The search was for the whole molecule, and didn't look for its reactions, whose products may lie much lower. Starts were put in contact, so a barrier may lie between the gas and a structure here.", "known_errors": "Against 21 measured energies of atoms, CH₃, CO and NO on late transition metals, most at a higher coverage than ours, r²SCAN+rVV10 failed our check. It missed them by 0.55 eV on average (23% of their mean), always binding too strongly, and changes between like cases by 0.14 eV (38%). The other methods' errors in the energies were 20% in rev-vdW-DF2, 8% in vdW-DF2 and 8% in RPBE. For CO and NO alone r²SCAN+rVV10's error was 51%, and it put CO on another site on 4 of 5 metals where it is measured on top. Against the RPA on its own structures, on Cu, Ru, Mo and TiN, r²SCAN+rVV10 bound molecules more strongly by 0.42 eV on average (44%, in 38 cases), and atoms and radicals by 0.45 eV (12%, in 17). rev-vdW-DF2 did so by 21% and 13%. In 70 random cases, two searches that were at least as thorough as this one differed by over 0.05 eV in five (by up to 1.2 eV, or about 50%), and in a sixth only one of them found a minimum with the molecule whole. So a lower structure is missed in a few per cent or more. In 25 cases, 1.3 to 2 times the area moved the energy by 0.02 eV on average (1%), and 0.19 at most. On ten metallic faces two more held layers moved CO's and O's energies by 0.06 eV on average (2%), and by 0.13 at most.", "adsorption_energy_eV": {"r²SCAN+rVV10": -3.63, "rev-vdW-DF2": -3.69, "vdW-DF2": -3.07, "RPBE": -3.06}, "agreement": "The 4 functionals agree on the sign. They span 0.63 eV, or 17% of r²SCAN+rVV10's value.", "in_r²SCAN+rVV10": {"geometry": {"about": "A bond here is a distance within 0.4 Å of the sum of two covalent radii, or 0.3 Å with H.", "binding": "Its N is bonded to 2 Ru of the surface.", "bonds_to_the_surface": {"adsorbate N (which had bonds to 2 H) to surface Ru": {"ang": [2.09, 2.09], "bond_index_ICOBI": [0.49, 0.49]}}, "height_of_its_lowest_N_over_the_outermost_Ru_ang": 1.7, "its_most_changed_bonds_free_and_adsorbed_ang": {"N–H": [[1.026, 1.014], [1.026, 1.014]]}, "angles_free_and_adsorbed_deg": {"at its bonded N": [[102.8], [109.8]]}, "largest_move_in_the_slab_but_for_H_ang": {"Ru": 0.09}, "shortest_distance_to_its_periodic_images_ang": 8.71}, "parts_of_the_energy_eV": {"straining_the_slab": 0.11, "straining_the_adsorbate": 0.04, "joining_the_two_in_those_shapes": -3.78}, "rVV10's_term_within_the_whole_eV": -0.17, "bader_charges_e": {"net_on_the_adsorbate's_atoms": -0.35, "at_its_closest_bonds_before_and_after": {"adsorbate N (which had bonds to 2 H)": [-0.67, -1.13], "surface Ru": [-0.06, 0.17]}}, "dipole_of_the_free_adsorbate_debye": 1.77, "work_function_clean_and_covered_eV": [4.83, 4.42], "d_band_centre_of_the_clean_site_from_the_fermi_level_eV": {"Ru": -1.62}, "moments_muB": {"free_adsorbate": 1.0, "clean_slab": 0.0, "slab_with_the_adsorbate": 0.0, "of_which_on_the_adsorbate_by_hirshfeld": 0.0}, "vibrations": {"about": "Harmonic and unscaled. The slab is fixed. Modes against the surface are rough, and those under 100 cm⁻¹ aren't listed.", "free_per_cm": [3455, 3361, 1531], "adsorbed_per_cm": [3561, 3462, 1521, 704, 679, 625, 504, 313, 124], "change_of_zero_point_energy_on_adsorption_eV": 0.2}, "other_relaxed_structures": [{"binding": "Its N is bonded to 1 Ru of the surface.", "closest_bonds": ["adsorbate N (which had bonds to 2 H) to surface Ru, 1.89 Å"], "energy_from_the_same_zero_eV": -2.96}], "structure": {"about": "In Å, from the slab's nearest atom, with z along the outward normal.", "cell_ang": [[10.788, 0.0, 0.0], [-5.394, 8.504, 0.0], [0.0, 0.0, 25.0]], "adsorbate": ["N 1.30 -0.01 1.64", "H 1.30 -0.84 2.22", "H 1.30 0.82 2.22"], "nearest_atoms_of_the_slab": ["Ru 0.00 0.00 0.00", "Ru 2.60 0.00 0.00", "Ru 1.30 -2.15 -0.76", "Ru 1.30 2.15 -0.76", "Ru 1.30 0.00 -2.28", "Ru -1.39 -2.10 -0.74", "Ru 3.99 -2.10 -0.74", "Ru -1.39 2.10 -0.74", "Ru 3.99 2.10 -0.74", "Ru -0.05 -4.25 -0.09"]}}, "as_the_other_functionals_relaxed_it": {"rev-vdW-DF2": {"lattice_longer_by_percent": 0.5, "bond_from_its_N_to_Ru_ang": 2.1}, "vdW-DF2": {"lattice_longer_by_percent": 3.6, "bond_from_its_N_to_Ru_ang": 2.15}, "RPBE": {"lattice_longer_by_percent": 1.4, "bond_from_its_N_to_Ru_ang": 2.12}}, "orbital_levels_from_the_vacuum_eV": {"about": "An empty level within 1.2 eV of the vacuum is left out.", "r²SCAN+rVV10": {"free_adsorbate": {"highest_filled": -7.51, "lowest_empty": -3.56}}}, "runs_below": "They are those on the slab with its adsorbate, and any that ran out of memory. The references' had like inputs, and are left out with their warnings. The first steps were stopped after six on purpose, which the DFT code can call a failure.", "run_times": ["relaxations with a learned potential, and not DFT (67 atoms): 19 s on one shared H100.", "search for poses with the learned potential PET-MAD-S 1.6.0 and D3 (67 atoms): 841 s on 16 vCPUs (AMD EPYC).", "r²SCAN+rVV10 first steps from several poses in the DFT code, 3 runs (67 atoms): 1,089 to 5,786 s each on 8 vCPUs (AMD EPYC, Intel Xeon).", "r²SCAN+rVV10 relaxation (67 atoms): 365 s on 8 vCPUs (AMD EPYC).", "r²SCAN+rVV10 forces at displaced structures, for vibrations, in the DFT code (67 atoms): 2,456 s on 8 vCPUs (AMD EPYC).", "r²SCAN+rVV10 single point, 2 runs (67 atoms): 400 to 986 s each on 8 vCPUs (AMD EPYC, Intel Xeon).", "rev-vdW-DF2 relaxation (67 atoms): 233 s on 8 vCPUs (Intel Xeon).", "rev-vdW-DF2 single point (67 atoms): 108 s on 8 vCPUs (Intel Xeon).", "vdW-DF2 relaxation (67 atoms): 358 s on 8 vCPUs (Intel Xeon).", "vdW-DF2 single point (67 atoms): 190 s on 8 vCPUs (Intel Xeon).", "RPBE relaxation (67 atoms): 214 s on 8 vCPUs (Intel Xeon).", "RPBE single point (67 atoms): 201 s on 8 vCPUs (Intel Xeon)."]}